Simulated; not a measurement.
{"formula": "Rb2B12H12", "space_group": "Fm-3", "property": "orbital make-up of the electronic states", "method": {"name": "r²SCAN, with Löwdin's projections of the states", "program": "our DFT code", "known_error": "In our tests on 61 crystals, our DFT code and VASP agreed within 0.05 eV on a centre and 1 point on a share nine times in ten, but another choice of orbitals often changes a share by 10 to 60% of itself, and typically moves a centre by 0.1 eV, or by 0.3 for an early metal's d and 0.7 for a metal's p."}, "notes": ["Our DFT code projects the states on free atoms' orbitals, made orthogonal by Löwdin's method, and our own script averages over energy, so counts and shares are approximate.", "A shell's centre is the mean energy of the middle 80% of its filled states, over all its element's atoms, and its marks are the means around their 10% and 90% points. Its count includes its share of the bonds, so a formally empty shell has one too.", "Energies are from the valence-band top, and states are counted down to −12 eV, or −17 for Rb 4p and B 2p. A shell may have gaps between its marks, so its centre is a mean and needn't be a level. Weight in a distant band can pull a mark far out, and the centre too.", "The shares of the highest filled and the lowest empty state are means over any states that are degenerate with them. Those within 0.3 eV can differ, since a flatter band nearby can outweigh that state.", "These states are calculated without spin–orbit coupling, which would split Rb 4p.", "The remaining notes are on the crystal's structure and ground state.", "The gap in r²SCAN is typically 20 to 30% too narrow, by our tests."], "caution": "Some of these results are doubtful; see the notes after them.", "values": {"filled_shells": {"Rb 4p": {"electrons_per_atom": 6.0, "centre_eV": -8.55, "lower_mark_eV": -8.9, "upper_mark_eV": -8.3}, "B 2p": {"electrons_per_atom": 2.4, "centre_eV": -2.13, "lower_mark_eV": -7.7, "upper_mark_eV": -0.1}, "H 1s": {"electrons_per_atom": 1.0, "centre_eV": -2.32, "lower_mark_eV": -5.6, "upper_mark_eV": -0.2}}, "shares_within_0.3_eV_of_the_valence_band_top_percent": {"B 2p": 84, "H 1s": 15, "the rest": 1}, "shares_within_0.3_eV_of_the_conduction_band_bottom_percent": {"H 1s": 14, "B 2p": 9, "the rest": 77}, "shares_of_the_highest_filled_state_percent": {"B 2p": 79, "H 1s": 20, "the rest": 1}, "shares_of_the_lowest_empty_state_percent": {"H 1s": 14, "B 2p": 8, "the rest": 78}}, "structure": {"cell": {"a": 10.843}, "sites": [["Rb", "8c", 0.25, 0.25, 0.25], ["B", "48h", 0, 0.0816, 0.1326], ["H", "48h", 0, 0.1384, 0.2273]], "relaxed_in": "r²SCAN", "starting_structure": "a measured one from the Crystallography Open Database"}, "ground_state": {"method": "r²SCAN", "program": "our DFT code", "energy_above_hull_meV_per_atom": 0, "magnetic_order": "none"}, "notes_on_the_results": {"notes": ["The highest energy at which Rb 4p holds most of the states is −8.37 eV, and the next band begins 3.25 eV above that.", "The rest of the states lies in shells that aren't named, such as most elements' outer s, or in no orbital, as between the atoms. At the conduction-band bottom it is so large that the named shells are a poor description. Most metals' empty p shells aren't projected on, so their neighbours' counts and shares take in part of that weight."]}, "run_times": {"this_property": ["Our DFT code, r²SCAN single point with density of states (26 atoms, 4×4×4 k-mesh, 9×9×9 k-mesh for the density of states): 8 s on 16 vCPUs (AMD EPYC)."]}}